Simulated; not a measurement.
{"formula": "CdSnP2", "space_group": "I-42d", "property": "point defect", "of": {"defect": "interstitial H"}, "method": {"name": "HSE06 supercell at one k-point, with the atoms held where r²SCAN+rVV10 left them after a search in PBEsol, and corrected for its size", "program": "VASP 6.6.1, with our DFT code for the band gap and the permittivities, and pydefect 0.10.1 for the correction", "known_error": "This sort of defect wasn't checked systematically, but donors' levels deeper than 0.1 eV were 0.3 eV from measured ones on average, and anion vacancies' 0.5 eV."}, "notes": ["Charges from +1 to −1 were calculated, in a supercell of 48 atoms whose images lie 11.0 Å apart. There, at one mean-value k-point, away from Γ, VASP relaxed ten defect structures with PBEsol, and then, with r²SCAN+rVV10, the best at each charge that the defect held. A relaxation stops, often at its first step in the second functional, once it is predicted to gain under 4 meV more in the first or 8 meV in the second, and that gain is counted. One that runs out of steps may have up to 50 meV left. The size correction (after Kumagai and Oba) uses a static permittivity of 13.2 to 13.4 by axis.", "VASP then ran HSE06 on three of the defect's structures and on the perfect cell, with the atoms held. Those are the states that were stable in r²SCAN or might become so, and the hybrid hasn't tested any other charge. The valence-band top is the perfect cell's highest level, moved by r²SCAN's step from its k-point to the true top, and the gap of 1.2 eV is HSE06's by our DFT code. These values leave out spin–orbit coupling, which hardly changes the ground state's gap.", "Only its likeliest places were calculated, so a lower one may have been missed. Only the nearest neighbours are listed, so longer bonds may be left out.", "A shallow level's depth isn't the hybrid's own, since the model takes its mass and permittivity from the study in r²SCAN."], "caution": "The crystal's structure or ground state is in some doubt; see the notes after the results.", "values": {"host_band_gap_eV": 1.2, "stable_charges": [1, 0], "transition_levels": [{"charges": "+1/0", "above_valence_band_eV": 1.2, "below_conduction_band_eV": 0.0, "kind": "shallow donor"}]}, "structure": {"cell": {"a": 5.91, "c": 11.553}, "sites": [["Cd", "4a", 0, 0, 0], ["Sn", "4b", 0, 0, 0.5], ["P", "8d", 0.2571, 0.25, 0.125]], "relaxed_in": "r²SCAN+rVV10", "starting_structure": "a calculated one from the Materials Project"}, "ground_state": {"method": "r²SCAN+rVV10", "program": "our DFT code", "energy_above_hull_meV_per_atom": 0, "magnetic_order": "none"}, "notes_on_the_results": {"notes": ["As the Fermi level rises through the gap, the defect's charge goes from +1 to 0. (+1/0) is shallow: no deeper state of its electron was found, and a hydrogen-like model with a calculated band mass of 0.097 free-electron masses binds it by under 0.01 eV. No negative state was found to be stable in the gap (though the crossing (+1/−1) lies only 0.06 eV inside the conduction band).", "Counting from the valence-band top, the study from r²SCAN+rVV10's energies, in the same gap, has (+1/−1) at 1.14 eV.", "At a charge of +1, it has 1 P at 1.42 Å.", "The remaining notes are on the crystal's structure and ground state.", "At its size, the gap in r²SCAN+rVV10 is typically 20 to 40% too narrow, by our tests, and can be under half the real one."]}, "run_times": {"this_property": ["Our DFT code, r²SCAN single point, 2 runs (8 atoms): 8 s (75 k-points) and 13 s (200 k-points) on 4 vCPUs (AMD EPYC).", "Our DFT code, r²SCAN single point with band energies, 3 runs (8 atoms): from 8 s (5×5×5 k-mesh, bands at 4 k-points) to 20 s (147 k-points, bands at 70 k-points) on 4 vCPUs (AMD EPYC), summing to 37 s.", "Our DFT code, HSE06 single point (8 atoms, 75 k-points): 27 s on 16 vCPUs (AMD EPYC).", "Our DFT code, r²SCAN DFPT Γ-point phonons, permittivity and Born charges with their ground state (8 atoms, 147 k-points, 147-point k-mesh for the density and further k-points of its own for the field's response): 46 s on 16 vCPUs (AMD EPYC).", "pydefect, finite-size charge corrections, 14 runs: 2 to 3 s each on 4 vCPUs (AMD EPYC), summing to 32 s.", "Its runs, timed or not, include those on the perfect crystal, and the semilocal search for the defect's structures."]}}